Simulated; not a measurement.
{"formula": "CaC2", "space_group": "I4/mmm", "property": "Seebeck coefficient against doping and temperature", "of": {"carriers": "electrons"}, "method": {"name": "Boltzmann equation at a constant relaxation time, on r²SCAN's bands with spin–orbit coupling", "program": "The DFT code and BoltzTraP2 26.3.1", "known_error": "In our only tests with gaps over 1 eV in r²SCAN, on three oxides and TiCoSb, whose gaps reach 2.2 eV, it fell short of all 14 measured coefficients, typically by a third."}, "notes": ["BoltzTraP2 interpolated the bands from 203 k-points that symmetry leaves distinct, and misses further points near the edges by about 1 meV.", "Each mass is that of one parabolic band with as many electrons and the same conductivity or Seebeck coefficient.", "The values without an axis are for grains of all orientations side by side.", "While one sign of carrier conducts, the coefficient depends on how the relaxation time changes with energy, and not on its length. The second set of values has scattering in proportion to the density of states, which in doped crystals missed measurements by more, nearly always falling short, and sometimes had the wrong sign.", "The highest power factor is sought among the dopings of 10¹⁷ to 10²¹ per cm³ that give the coefficient the carriers' own sign, and leave the Fermi level within 0.5 eV of the gap.", "Doping only moves the Fermi level in the static crystal's bands, which is crude at 10²¹ per cm³. Phonon drag and polarons are left out, and whether the crystal can be so doped or so heated isn't calculated.", "The remaining notes are on the crystal's structure and ground state.", "The gap in r²SCAN is typically 20 to 30% too narrow, by our tests."], "caution": "Some of these results are doubtful; see the notes after them.", "structure": {"cell": {"a": 3.866, "c": 6.393}, "sites": [["Ca", "2a", 0, 0, 0], ["C", "4e", 0, 0, 0.4021]], "relaxed_in": "r²SCAN", "starting_structure": "a calculated one from the Materials Project"}, "values": {"net_doping_per_cm3": [1e+18, 1e+19, 1e+20, 1e+21], "seebeck_coefficient_microvolt_per_K": {"300 K": [-474, -279, -109, -26], "600 K": [-564, -366, -180, -52], "900 K": [-616, -419, -227, -77]}, "seebeck_coefficient_with_scattering_by_density_of_states_microvolt_per_K": {"300 K": [-425, -233, -79, -16], "600 K": [-517, -320, -140, -32], "900 K": [-569, -372, -184, -48]}, "seebeck_coefficient_by_axis_microvolt_per_K": {"a": {"300 K": [-474, -279, -109, -27], "600 K": [-564, -367, -180, -53], "900 K": [-617, -420, -228, -78]}, "c": {"300 K": [-473, -278, -109, -26], "600 K": [-563, -366, -179, -51], "900 K": [-616, -418, -226, -75]}}, "conductivity_over_relaxation_time_1e18_per_ohm_m_s": {"300 K": [0.062, 0.62, 6.1, 57], "600 K": [0.061, 0.61, 6.0, 57], "900 K": [0.06, 0.6, 5.9, 56]}, "conductivity_over_relaxation_time_by_axis_1e18_per_ohm_m_s": {"a": {"300 K": [0.05, 0.5, 4.9, 46], "600 K": [0.049, 0.49, 4.9, 46], "900 K": [0.049, 0.49, 4.8, 46]}, "c": {"300 K": [0.086, 0.86, 8.5, 78], "600 K": [0.084, 0.84, 8.3, 77], "900 K": [0.083, 0.83, 8.2, 76]}}, "undoped_seebeck_coefficient_microvolt_per_K": {"900 K": -708}, "undoped_seebeck_coefficient_with_scattering_by_density_of_states_microvolt_per_K": {"900 K": -941}, "undoped_seebeck_coefficient_by_axis_microvolt_per_K": {"a": {"900 K": -643}, "c": {"900 K": -791}}, "undoped_conductivity_over_relaxation_time_1e18_per_ohm_m_s": {"900 K": 0.00047}, "undoped_conductivity_over_relaxation_time_by_axis_1e18_per_ohm_m_s": {"a": {"900 K": 0.00039}, "c": {"900 K": 0.00062}}, "undoped_carriers_of_each_sign_per_cm3": {"900 K": 6600000000000000.0}, "fermi_level_above_the_conduction_band_bottom_eV": {"300 K": [-0.08, -0.01, 0.08, 0.4], "600 K": [-0.21, -0.09, 0.06, 0.4], "900 K": [-0.36, -0.18, 0.02, 0.39]}, "conductivity_mass_in_electron_masses": {"300 K": [0.46, 0.46, 0.46, 0.5], "600 K": [0.46, 0.46, 0.47, 0.5], "900 K": [0.47, 0.47, 0.47, 0.5]}, "seebeck_mass_in_electron_masses": {"300 K": [0.86, 0.86, 0.86, 0.88], "600 K": [0.86, 0.86, 0.86, 0.88], "900 K": [0.87, 0.87, 0.87, 0.88]}, "highest_power_factor_over_relaxation_time_1e10_W_per_m_K2_s": {"300 K": 7.4, "600 K": 21, "900 K": 37}, "doping_at_that_power_factor_per_cm3": {"300 K": 7e+19, "600 K": 2e+20, "900 K": 4e+20}, "seebeck_coefficient_at_that_power_factor_microvolt_per_K": {"300 K": -133, "600 K": -134, "900 K": -134}, "gap_of_these_bands_eV": 1.66}, "ground_state": {"method": "r²SCAN", "program": "dft", "energy_above_hull_meV_per_atom": 94, "magnetic_order": "none"}, "notes_on_the_results": {"notes": ["The bands have a gap of 1.66 eV, against a gap of 1.66 eV without spin–orbit coupling.", "Within 0.3 eV of their bottom, the conduction bands have minima at the zone-boundary point k = (0.5, 0.5, 0) (2 valleys). Here k is in the reciprocal axes of the conventional cell. Valleys with a barrier of under 15 meV between them count as one.", "The undoped values hang on the gap, and the coefficient above all on the assumption that electrons and holes have the same relaxation time. At 900 K they hold only for a perfect crystal, since a real one's defects can outnumber so few carriers. At 900 K the coefficient can be tens of μV/K off, since the sums count no state over 18 kT from the Fermi level. At 300 and 600 K the gap is too wide for the sums to give them."]}, "run_times": {"this_property": ["r²SCAN+SOC single point with band energies, 2 runs (3 atoms, 200 k-points): 8 s (bands at 84 k-points) and 8 s (bands at 109 k-points) on 4 vCPUs (AMD EPYC).", "r²SCAN+SOC single point with band energies (3 atoms, 200 k-points, bands at 50 k-points): 7 s on 4 vCPUs (AMD EPYC).", "BoltzTraP2, band interpolation and Boltzmann transport (3 atoms, 3 bands, 203 irreducible k-points): 7 s on 4 vCPUs (Intel Xeon).", "BoltzTraP2, band interpolation and search for valleys (3 atoms, 3 bands, 203 irreducible k-points): 4 s on 4 vCPUs (Intel Xeon).", "Together these used 2.3 vCPU-minutes."]}}